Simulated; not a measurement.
{"film": "hydrogenated amorphous silicon, with 10% H", "gas": "CO₂", "method": "Plane-wave PAW DFT in VASP 6.6.1, at Γ, in fixed periodic cells with one neutral molecule or atom of the gas. The learned potential PET-MAD-S 1.6, with D3, proposed the sites and paths, and chose the optimiser's steps. Any structure here was then relaxed on r²SCAN+rVV10's own forces, with a cutoff of 400 eV and VASP's standard PAW datasets for most non-metals. Those settings also gave the vibrations, and leave multiple bonds such as N₂'s about 1% too long. Energies are single points at those structures, with more accurate datasets and a cutoff of 600 eV, in r²SCAN+rVV10, rev-vdW-DF2, PBE0-D3(BJ) and r²SCAN. The last lacks long-range dispersion, and any of them may prefer another site or path than the first's. Spin is assumed to be absent. Energies have no zero-point or thermal term, unless they say so.", "cells": "The film is modelled by 6 periodic cells, with no surface, which were chosen from 20 for a low energy, a wide gap and few dangling bonds. First learned NEP potentials quenched them from the melt at a median of about 20 K/ps and a chosen density, with springs against gas molecules, and the learned PET-MAD-S 1.6 annealed those. r²SCAN, in an earlier build of our DFT code, then aged each by keeping whichever of over 100 local disturbances lowered it, and r²SCAN+rVV10 relaxed it to zero stress. This case tried 5 of them, with their atoms relaxed again in VASP.", "check_against_measurements": "This case has no verdict of its own. r²SCAN+rVV10's medians, with zero-point energy, were compared with measurements by marks that were set beforehand. For He, Ne, H₂, O₂, Ar and N₂ in plain, melt-quenched amorphous SiO₂ they're 0.07 eV from silica glass's heats of solution on average, and five bind too strongly. That passes the mark of 0.1 eV, but is 64% of their mean size, so it shows little more than that they're small. SiO₂ of ordinary density that was built by bond switching does the same.", "known_errors": "These are in r²SCAN+rVV10, with percentages of the values' mean size. A case's cells scatter by 0.12 eV (33%) on average, as a standard deviation, so a median of five is itself rough. In cells of 22 films, nearly all of light elements, eight k-points, relaxing at the final settings, or single points in a second code (our DFT code) each moved the value by at most 0.006 eV (under 2%) on average, as did eight copies of the cell with one molecule, in the learned potential. A harder search from another seed found a site more than 0.05 eV lower in 1 of 30 cells, by 0.38 eV (57% of that one).", "film_alone": {"atoms_in_a_cell": {"H": 12, "Si": 108}, "density_g_per_cm3": 2.16, "median_gap_at_Γ_eV": {"r²SCAN+rVV10": 1.17, "rev-vdW-DF2": 1.01, "PBE0-D3(BJ)": 2.23, "r²SCAN": 1.18}}, "definitions": "A cell's energy of solution is that of moving one molecule or atom from the vacuum to the lowest site found in that cell, and is negative where it binds. The gas has to stay whole, with no new covalent bond, though it may bind to a metal's ion, and H₂O, NH₃, HF and H₂ to any cation. The potential relaxed it from dozens of starts in each cell, and r²SCAN+rVV10 from the lowest few of those. A real film also has rare sites that cells so small lack, which could hold the first of a gas more tightly. The gas's vibrations are harmonic, with the film held. One whose force constant is negative or under 0.05 eV/Å² is listed as soft, and is raised to that wherever it's used. The film's strain energy is that of its atoms as they stand, with the gas taken away, minus the relaxed film's. Two of the film's atoms count as bonded up to 0.33 Å beyond their covalent radii's sum, but not a metal to a metal, Si or Ge, nor two cations that only share an edge. A bond is listed as broken or made only if their distance also changes by more than 0.5 Å.", "cells_with_a_value": 5, "doubts": ["Some of these results are doubtful; see the notes after them."], "free_gas_in_r²SCAN+rVV10": {"bonds_Å": [1.168, 1.168], "wavenumbers_per_cm": [650, 650, 1350, 2420]}, "median_energy_of_solution_eV": {"r²SCAN+rVV10": -0.13, "rev-vdW-DF2": -0.03, "PBE0-D3(BJ)": -0.16, "r²SCAN": 0.2}, "methods_with_dispersion_agree": {"on_the_sign": true, "spread_eV": 0.13, "as_a_percent_of_r²SCAN+rVV10's": 100}, "r²SCAN+rVV10's_median_with_the_gas's_zero-point_energy_eV": -0.11, "by_cell": {"cell 1": {"energy_above_the_free_gas_eV": {"r²SCAN+rVV10": -0.13, "rev-vdW-DF2": -0.03, "PBE0-D3(BJ)": -0.16, "r²SCAN": 0.2}, "r²SCAN+rVV10": {"zero-point_energy_above_the_free_gas's_eV": 0.02, "gas's_wavenumbers_per_cm": [60, 80, 120, 160, 170, 570, 600, 1350, 2390], "gas's_bonds_Å": [1.165, 1.173], "nearest_contacts_Å": "C···H 2.29, O···H 2.34, O···H 2.35, C···H 2.40, C···H 2.57, O···H 2.91", "gas's_Bader_charge": -0.09, "from_its_centre_to_the_untouched_film's_nearest_atom_Å": 2.16, "film's_largest_move_Å": "H 0.25", "film's_strain_energy_eV": 0.09, "film's_bonds_changed": "none", "gas's_atoms_from_its_centre_Å": "C 0.00 0.00 0.00; O 0.00 1.16 0.16; O 0.00 -1.16 -0.16", "film's_atoms_within_4_Å_of_that_centre": "H -2.03 0.22 -1.04; H 0.33 -0.13 -2.38; H -2.14 -0.33 1.39; H -0.34 -2.33 1.84; H 1.76 -2.67 -0.55; Si 2.45 1.56 1.68; Si -0.50 0.15 -3.57; Si -3.49 0.49 -0.92; Si -2.50 -0.13 2.82; Si 3.41 -0.52 1.54; H 2.93 1.21 -2.09; Si 0.28 -2.12 3.18; H -1.01 -3.35 -1.78"}}, "cell 2": {"energy_above_the_free_gas_eV": {"r²SCAN+rVV10": 0.55, "rev-vdW-DF2": 0.57, "PBE0-D3(BJ)": 0.47, "r²SCAN": 0.93}, "r²SCAN+rVV10": {"zero-point_energy_above_the_free_gas's_eV": 0.02, "gas's_wavenumbers_per_cm": [100, 120, 140, 200, 200, 440, 520, 1330, 2370], "gas's_bonds_Å": [1.169, 1.169], "nearest_contacts_Å": "O···Si 2.87, C···Si 2.96, O···Si 3.03, O···Si 3.04, O···Si 3.05, O···Si 3.12", "gas's_Bader_charge": -0.18, "from_its_centre_to_the_untouched_film's_nearest_atom_Å": 2.8, "film's_largest_move_Å": "Si 0.16", "film's_strain_energy_eV": 0.15, "film's_bonds_changed": "none", "gas's_atoms_from_its_centre_Å": "C 0.01 0.01 0.00; O -0.36 0.28 1.08; O 0.35 -0.30 -1.07", "film's_atoms_within_4_Å_of_that_centre": "Si 0.04 -2.90 0.53; Si -1.42 2.77 -0.31; Si 2.66 1.60 0.54; Si 0.95 3.02 -0.27; Si -2.56 1.07 -1.59; Si 2.38 -2.35 0.40; Si 3.44 -0.41 -0.55; Si -1.76 -2.88 -1.07; Si -0.81 1.14 -3.26; Si -1.12 -2.31 2.49; Si -3.36 -1.11 -0.83; Si 2.16 1.00 2.76; Si -2.71 -0.53 2.82"}}, "cell 3": {"energy_above_the_free_gas_eV": {"r²SCAN+rVV10": -0.33, "rev-vdW-DF2": -0.26, "PBE0-D3(BJ)": -0.3, "r²SCAN": 0.02}, "r²SCAN+rVV10": {"zero-point_energy_above_the_free_gas's_eV": 0.02, "gas's_wavenumbers_per_cm": [70, 90, 100, 100, 140, 600, 610, 1350, 2400], "gas's_bonds_Å": [1.167, 1.169], "nearest_contacts_Å": "O···H 2.52, C···H 2.56, O···H 2.70, O···H 2.74, O···H 2.78, O···H 2.87", "gas's_Bader_charge": -0.09, "from_its_centre_to_the_untouched_film's_nearest_atom_Å": 2.53, "film's_largest_move_Å": "H 0.08", "film's_strain_energy_eV": 0.02, "film's_bonds_changed": "none", "gas's_atoms_from_its_centre_Å": "C 0.00 0.00 0.00; O 1.06 -0.04 0.49; O -1.06 0.05 -0.50", "film's_atoms_within_4_Å_of_that_centre": "H -0.35 -2.44 0.73; H -1.72 0.60 1.88; H -0.15 -1.55 -2.72; H -2.69 -1.14 1.55; H -1.94 -2.24 -1.73; H 1.77 -2.28 1.99; H -3.56 0.59 0.34; Si 2.98 1.37 -1.63; Si -1.61 1.68 2.90; Si -1.12 2.92 -2.12; Si 0.70 2.36 2.87; Si 1.20 2.43 -2.70; Si -0.45 -0.58 -3.80; Si -0.67 -3.87 0.46; Si -1.99 1.06 -3.28"}}, "cell 4": {"energy_above_the_free_gas_eV": {"r²SCAN+rVV10": 0.09, "rev-vdW-DF2": 0.18, "PBE0-D3(BJ)": 0.06, "r²SCAN": 0.43}, "r²SCAN+rVV10": {"zero-point_energy_above_the_free_gas's_eV": 0.03, "gas's_wavenumbers_per_cm": [80, 90, 150, 160, 180, 560, 590, 1350, 2390], "gas's_bonds_Å": [1.168, 1.169], "nearest_contacts_Å": "O···H 2.26, O···H 2.30, C···H 2.35, C···H 2.47, O···H 2.76, O···H 2.93", "gas's_Bader_charge": -0.1, "from_its_centre_to_the_untouched_film's_nearest_atom_Å": 2.11, "film's_largest_move_Å": "H 0.40", "film's_strain_energy_eV": 0.16, "film's_bonds_changed": "none", "gas's_atoms_from_its_centre_Å": "C 0.00 0.00 0.01; O -0.75 -0.53 -0.72; O 0.75 0.54 0.71", "film's_atoms_within_4_Å_of_that_centre": "H -1.39 -0.95 1.65; H 1.40 1.25 -1.59; H -1.41 1.59 -1.31; H -1.66 -2.55 -0.23; Si 1.62 0.41 -2.80; Si 1.49 -1.91 -2.24; Si -1.18 -0.46 3.05; Si 1.78 -3.03 0.02; H 3.30 0.00 1.64; Si -2.75 2.03 -1.80; Si 1.02 -1.03 3.70"}}, "cell 5": {"energy_above_the_free_gas_eV": {"r²SCAN+rVV10": -0.25, "rev-vdW-DF2": -0.21, "PBE0-D3(BJ)": -0.26, "r²SCAN": 0.09}, "r²SCAN+rVV10": {"zero-point_energy_above_the_free_gas's_eV": 0.02, "gas's_wavenumbers_per_cm": [50, 70, 90, 110, 150, 600, 610, 1350, 2400], "gas's_bonds_Å": [1.166, 1.171], "nearest_contacts_Å": "O···H 2.32, C···H 2.49, O···H 2.51, O···H 2.61, C···H 2.62, O···H 2.63", "gas's_Bader_charge": -0.08, "from_its_centre_to_the_untouched_film's_nearest_atom_Å": 2.36, "film's_largest_move_Å": "Si 0.24", "film's_strain_energy_eV": 0.06, "film's_bonds_changed": "none", "gas's_atoms_from_its_centre_Å": "C 0.00 0.00 0.00; O -0.58 0.20 0.99; O 0.59 -0.20 -0.99", "film's_atoms_within_4_Å_of_that_centre": "H -1.86 -1.62 -0.33; H 0.55 2.53 0.38; H 0.59 -2.24 1.57; H 2.85 0.48 0.17; H 0.16 1.60 2.68; H -2.41 2.04 0.74; H 3.04 -1.30 0.76; H -1.71 -1.36 2.61; Si -3.12 -1.54 -1.13; Si 0.56 3.63 -0.63; H 0.56 -0.11 3.79; Si -2.25 2.24 -2.25"}}}, "notes_on_the_results": {"doubts": ["The gas broke up or bonded to the film in 282 of the learned potential's 684 relaxations to a site. Those runs are left out. Many starts force it into tight places, so that share isn't a likelihood. Such a reaction could hold it more tightly, or carry it through in another form."]}, "run_times": ["r²SCAN+rVV10 relaxation and vibrations of the free gas, in VASP (3 atoms): 608 s on 16 vCPUs (Intel Xeon).", "single points in r²SCAN+rVV10, then rev-vdW-DF2, then r²SCAN, then PBE0-D3(BJ), in VASP, 12 runs (3 to 123 atoms): 222 to 3,192 s each on 16 vCPUs (AMD EPYC, Intel Xeon).", "r²SCAN+rVV10 relaxation of the film alone, in VASP, 5 runs (120 atoms): 241 to 416 s each on 16 vCPUs (AMD EPYC, Intel Xeon).", "the search for sites and paths with the learned potential PET-MAD-S 1.6, 5 runs (123 atoms): 1,050 to 3,424 s each on 16 vCPUs (AMD EPYC).", "r²SCAN+rVV10 relaxation of the gas at a site, in VASP, 10 runs (123 atoms): 334 to 979 s each on 16 vCPUs (AMD EPYC, Intel Xeon).", "single points in r²SCAN+rVV10, in VASP, 6 runs (120 atoms): 321 to 554 s each on 16 vCPUs (AMD EPYC, Intel Xeon).", "r²SCAN+rVV10 vibrations of the gas in the held film, in VASP, 6 runs (123 atoms): 1,255 to 2,068 s each on 16 vCPUs (AMD EPYC, Intel Xeon).", "r²SCAN+rVV10 search for the saddle at a top, in VASP, 2 runs (123 atoms): 501 to 1,237 s each on 16 vCPUs (AMD EPYC, Intel Xeon).", "r²SCAN+rVV10 relaxations from both sides of the highest top, in VASP (123 atoms): 1,842 s on 16 vCPUs (Intel Xeon)."]}